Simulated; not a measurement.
{"fragment": "Al(C2H5)3Cl", "formula": "AlC6H15Cl", "face": "IrAl(110)", "about": "Part of a network of reactions for the thermal atomic layer deposition of IrAl on itself. The slab was cut from the crystal at rev-vdW-DF2's lattice (a = 3.006 Å), and is 6.5 Å thick, with its lowest 50% of atoms held and Al and Ir outermost. In rev-vdW-DF2 it had the lowest surface energy, by only 1 to 3%, of 8 endings of 5 low-index faces that aren't polar, each in its smallest cell, at chemical potentials midway between those of the film's equilibria with its two neighbouring solids. In rev-vdW-DF2's tests of this slab with Cl, CO and an adatom, a finer k-mesh than the energies' moved an energy of adsorption by up to 0.04 eV (2.2%), a wider cell (where the site was the same) by 0.02 eV (1.0%), and more held layers by 0.08 eV (4.1%), where the percentages are of those energies' mean size.", "method": "Plane-wave PAW DFT. rev-vdW-DF2 made the structures and vibrations, from starts that learned potentials proposed, and r²SCAN+rVV10, optB88-vdW and RPBE are single points on those structures. optB88-vdW is close kin to rev-vdW-DF2, so their agreement shows little, and RPBE has no dispersion, so it binds large fragments too weakly. A star marks what is adsorbed. Each fragment is alone in its cell on a clean face, where a film that grows is crowded and rough. Energies are electronic, with no zero-point energy unless they say so. The slab is Al32Ir32, with its lowest 32 atoms held, in a cell of 1.02 nm² by 27.5 Å, with a dipole correction. Its k-mesh is 2×2 shifted for structures and 3×3 for energies, which are extrapolated from a Gaussian smearing of 0.2 eV. Each energy had a search for lower electronic states. rev-vdW-DF2's also tested for a magnet, and the other methods have spin only where it found one. Free molecules and solids were relaxed in rev-vdW-DF2 too, in cells and meshes of their own, and each method has one cutoff for them and the slab. Atoms count as bonded within 1.22 times the sum of their covalent radii plus 0.1 Å, and hollows of different stacking aren't told apart. Wavenumbers are with the slab held still, so by the reduced mass the stretch of a bond to one of its atoms is too low, by up to about half where that atom is much the lighter.", "search": "The learned potential PET-MAD relaxed 112 starts, which were made by docking it at random sites. It then tried 96 changes to the lowest. Another learned potential relaxed 144 more starts. DFT relaxed 7 of the proposed structures.", "known_errors": ["Against 9 binding energies of H, O and small molecules on Ru, Rh and Ir, derived from measurements, the mean absolute error was 0.33 eV (29% of the mean size) in rev-vdW-DF2, 0.49 (43%) in r²SCAN+rVV10, 0.33 (29%) in optB88-vdW and 0.29 (25%) in RPBE. In rev-vdW-DF2, all of them were too strong. RPBE's error is mostly that of NH₃ and two alkanes, which it binds too weakly or not at all. In rev-vdW-DF2, 7 differences between them of over 0.2 eV (0.61 on average) were 25% off, and 100% had the right sign. So rev-vdW-DF2 missed our pass mark (0.2 eV and 25%, with differences under 50% off and 85% right in sign). Trends between faces are barely tested. No measured case had a halogen, a precursor or a large ligand, or was on Mo or a compound.", "In all 26 whole reactions that were checked against tabulated enthalpies (of metal halides, carbonyls and RuO₄), all four methods put the way from the gaseous precursor to the film too far uphill, by a mean 1.6 to 1.9 eV a molecule (47% to 57% of the mean size). Their spread doesn't show this error, and how it's shared among the steps is unknown.", "A random 75 early fragments were searched again, about three times as hard and from another seed. In rev-vdW-DF2 that found a state over 0.1 eV lower (3% of a mean formation energy) in 6 of them, by at most 0.8 eV. The larger ones among them had had about 50 to 65 starts on PET-MAD, where later ones have 112."], "first_starts_that_became_something_else_on_PET-MAD": {"Al(C2H5)3* + Cl*": 29, "Al(C2H5)2Cl* + C2H5*": 28, "Al(C2H5)2* + C2H5* + Cl*": 13, "Al(C2H5)Cl* + 2 C2H5*": 4}, "formation_energy_eV": {"reaction": "Al(solid) + 6 CH4(g) + HCl(g) → Al(C2H5)3Cl* + 5 H2(g)", "rev-vdW-DF2": 1.53, "r²SCAN+rVV10": 1.53, "optB88-vdW": 1.37, "RPBE": 4.29, "range": "2.92 eV, 134% of their mean size (0.16 eV without RPBE)", "signs": "agree"}, "in_rev-vdW-DF2": {"bonded": "Al to 2 Al and 2 Ir; C to 1 Al and 1 Ir; H to 1 Al; C to 1 Ir; Cl to 1 Al", "bonds_to_the_slab_Å": {"Al1–Ir(s)": [2.54, 2.61], "Al1–Al(s)": [2.89, 3.11], "C2–Ir(s)": [2.27], "C2–Al(s)": [2.46], "H3–Al(s)": [1.96], "C16–Ir(s)": [2.27], "Cl23–Al(s)": [2.61]}, "own_bonds_Å": {"C2–C5": 1.53, "Al1–C9": 1.99, "C9–C12": 1.54, "Al1–C16": 2.5, "C16–C19": 1.53, "Al1–Cl23": 2.3}, "bader_charge_e": -0.08, "bader_charges_e": {"Al1": 2.14, "C2": -0.27, "C5": 0.02, "C9": -0.64, "C12": 0.02, "C16": -0.24, "C19": 0.02, "Cl23": -0.83}, "work_function_eV": {"clean": 5.22, "with_it": 4.61}, "d_band_centre_of_the_bonded_atoms_when_clean_eV": -1.69, "largest_move_of_a_slab_atom_Å": 0.32, "wavenumbers_cm-1": "56 65 77 83 102 116 120 123 161 165 178 206 214 222 235 245 260 268 287 319 348 390 398 571 619 637 654 906 933 942 955 968 974 984 1007 1010 1177 1205 1210 1232 1233 1281 1345 1350 1371 1400 1408 1415 1424 1432 1436 1445 1453 1462 2645 2716 2858 2893 2903 2911 2913 2932 2945 2948 2966 2975 2998 3003 3012", "poses_and_their_eV_above_it_on_the_structures_mesh": [["Al to 2 Al and 2 Ir; C to 1 Al and 1 Ir; H to 1 Al; C to 1 Ir; Cl to 1 Al", 0.0], ["Al to 2 Al and 2 Ir; C to 1 Ir (×2)", 0.07], ["C to 1 Ir; Cl to 1 Ir", 0.22], ["H to 1 Ir; Cl to 1 Ir", 0.57]], "structure_Å": "Al1 0.00 0.00 2.04; C2 -2.27 -1.41 1.95; H3 -3.39 -1.41 1.84; H4 -2.18 -0.49 2.54; C5 -2.00 -2.63 2.84; H6 -2.35 -3.55 2.35; H7 -0.93 -2.76 3.05; H8 -2.53 -2.53 3.80; C9 -0.73 0.76 3.74; H10 -1.05 -0.09 4.37; H11 0.13 1.20 4.27; C12 -1.86 1.80 3.64; H13 -2.76 1.40 3.16; H14 -1.56 2.68 3.05; H15 -2.16 2.16 4.64; C16 1.92 1.61 2.03; H17 1.75 0.81 2.77; H18 3.02 1.47 1.94; C19 1.71 2.95 2.74; H20 0.65 3.20 2.86; H21 2.18 2.92 3.74; H22 2.18 3.78 2.18; Cl23 1.54 -1.59 2.66; Al(s) -1.87 1.29 -0.08; Al(s) 1.67 -1.29 0.08; Ir(s) 0.82 1.34 0.06; Ir(s) -1.06 -1.28 0.03; Al(s) -3.63 -1.21 -0.09"}, "doubts": ["Some of these results are doubtful; see the notes after them."], "notes_on_the_results": {"doubts": ["It is 0.22 eV higher in rev-vdW-DF2 in the lowest pose found with no bond past the usual limit.", "In DFT 2 of its 7 starts didn't stay whole, and the lowest of those became Al(C2H5)2Cl* + C2H5*, so this minimum may be a high and short-lived one, whose energy is no guide to how strongly the face binds it."]}, "run_times": ["a search for a fragment's poses with the learned potential PET-MAD (87 atoms): 713 s on 16 vCPUs (AMD EPYC).", "relaxations with a learned potential, and not DFT (87 atoms): 41 s on one shared H100.", "rev-vdW-DF2 relaxation of a slab, 8 runs (64 to 87 atoms): 18 to 1,330 s each on 16 vCPUs (AMD EPYC, Intel Xeon).", "rev-vdW-DF2 single point on a slab, with a search for lower electronic states, 4 runs (64 to 87 atoms): 29 to 864 s each on 16 vCPUs (AMD EPYC, Intel Xeon).", "r²SCAN+rVV10 single point on a slab, with a search for lower electronic states, 2 runs (64 to 87 atoms): 106 to 224 s each on 16 vCPUs (AMD EPYC, Intel Xeon).", "optB88-vdW single point on a slab, with a search for lower electronic states, 2 runs (64 to 87 atoms): 46 to 66 s each on 16 vCPUs (AMD EPYC, Intel Xeon).", "RPBE single point on a slab, with a search for lower electronic states, 2 runs (64 to 87 atoms): 34 to 41 s each on 16 vCPUs (AMD EPYC).", "rev-vdW-DF2 force constants of an adsorbate by finite differences in the DFT code, 4 runs (87 atoms): 616 to 1,271 s each on 16 vCPUs (AMD EPYC, Intel Xeon)."]}